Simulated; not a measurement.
{"formula": "Th2PuS3", "space_group": "C2/m", "property": "orbital make-up of the electronic states", "method": {"name": "r²SCAN, with Löwdin's projections of the states", "program": "our DFT code", "known_error": "In our tests on 61 crystals, our DFT code and VASP agreed within 0.05 eV on a centre and 1 point on a share nine times in ten, but another choice of orbitals often changes a share by 10 to 60% of itself, and typically moves a centre by 0.1 eV, or by 0.3 for an early metal's d and 0.7 for a metal's p."}, "notes": ["Our DFT code projects the states on free atoms' orbitals, made orthogonal by Löwdin's method, and our own script averages over energy, so counts and shares are approximate.", "A shell's centre is the mean energy of the middle 80% of its filled states, over all its element's atoms, and its marks are the means around their 10% and 90% points. Its count includes its share of the bonds, so a formally empty shell has one too.", "Energies are from the Fermi level, and states are counted down to −12 eV, or −17 for Th 6d, Pu 6d and S 3p. A shell may have gaps between its marks, so its centre is a mean and needn't be a level. Weight in a distant band can pull a mark far out, and the centre too.", "In reality the 5f states of Pu are much changed by spin–orbit coupling and by correlation, which are left out, so their figures are only a rough guide.", "Densities of states are of both spins, and are converged to about 5%, except beside narrow peaks and in dips. Those at the Fermi level are averaged over about 0.1 eV, so beside a steep edge they take in its tail.", "The rest of the states lies in shells that aren't named, such as most elements' outer s, or in no orbital, as between the atoms. Most metals' empty p shells aren't projected on, so their neighbours' counts and shares take in part of that weight.", "The d shells of Th and Pu are wide enough to take in part of the neighbours' states, so their weight in the filled states and at the Fermi level can be too high.", "The f shell of Th is empty in the free atom, so its count is mixed in from other states, and its weight in the filled states and at the Fermi level depends much on the projection.", "These states are calculated without spin–orbit coupling, which would split Th 5f and Th 6d.", "The remaining notes are on the crystal's structure and ground state.", "A partly filled 5f shell has several states in r²SCAN, and a calculation can end in one that is up to 0.1 eV per atom above the lowest, with another gap and another ranking of the magnetic orders. In our tests, r²SCAN's volumes for metals with moments on plutonium ran from 6% too small to 10% too large.", "The ground state's moments on plutonium are the spins alone, without the orbital moments that spin–orbit coupling brings. The real moments on plutonium, and their order, may be quite different, and in many such metals they vanish.", "DFT can miss strong correlation in the 5f bands of plutonium, so the real states at the Fermi level may be quite different.", "r²SCAN can give a metal moments that are too large, or that the real one lacks, and can choose the wrong order."], "caution": "The crystal's structure or ground state is in some doubt; see the notes after the results.", "structure": {"cell": {"a": 7.03, "b": 12.007, "c": 6.945, "beta": 109.05}, "sites": [["Th", "2a", 0, 0, 0], ["Th", "2d", 0, 0.5, 0.5], ["Th", "4g", 0, 0.3323, 0], ["Pu", "4h", 0, 0.1655, 0.5], ["S", "4i", 0.2452, 0, 0.7454], ["S", "8j", 0.2508, 0.1686, 0.2559]], "relaxed_in": "r²SCAN", "starting_structure": "a calculated one from the Alexandria database"}, "values": {"filled_shells": {"Th 6d": {"electrons_per_atom": 2.7, "centre_eV": null, "lower_mark_eV": null, "upper_mark_eV": -0.5}, "Th 5f": {"electrons_per_atom": 0.6, "centre_eV": -2.16, "lower_mark_eV": -5.5, "upper_mark_eV": -0.2}, "Pu 6d": {"electrons_per_atom": 2.2, "centre_eV": null, "lower_mark_eV": null, "upper_mark_eV": -0.5}, "Pu 5f": {"electrons_per_atom": 5.6, "centre_eV": -0.91, "lower_mark_eV": -1.8, "upper_mark_eV": -0.3}, "S 3p": {"electrons_per_atom": 4.2, "centre_eV": -5.2, "lower_mark_eV": -6.4, "upper_mark_eV": -4.4}}, "states_at_the_fermi_level_per_eV_per_atom": 0.67, "mean_states_per_eV_per_atom_in_ranges_from_the_fermi_level": {"−1.5 to 0 eV": 0.95, "−0.3 to 0 eV": 0.64, "0 to 0.3 eV": 0.82, "0 to 1.5 eV": 1.2}, "shares_at_the_fermi_level_percent": {"Pu 5f": 36, "Th 6d": 27, "Th 5f": 19, "Pu 6d": 9, "S 3p": 4, "the rest": 4}, "states_at_the_fermi_level_per_eV_per_atom_of_its_element": {"Th 6d": 0.55, "Th 5f": 0.37, "Pu 6d": 0.37, "Pu 5f": 1.45, "S 3p": 0.053}}, "ground_state": {"method": "r²SCAN", "program": "our DFT code", "energy_above_hull_meV_per_atom": 11, "magnetic_order": "antiferromagnetic", "kind_of_order_is_decided_in_this_method": false}, "notes_on_the_results": {"notes": ["Part of Th 6d lies far down, among the s bands, which pull its lower mark down to −10.1 eV, and can pull its centre too, which comes out at −3.63 eV, so neither is given as a value.", "Part of Pu 6d lies far down, among the s bands, which pull its lower mark down to −12.7 eV, and can pull its centre too, which comes out at −4.42 eV, so neither is given as a value.", "Within 1.5 eV of the Fermi level the density of states, per eV and atom and averaged over about 0.1 eV, is highest (2.27) at +1.40 eV. Within 1.5 eV of the Fermi level it is lowest (0.58) at the lower end of that range.", "The remaining notes are on the crystal's structure and ground state.", "The magnetic order is undecided, since the lowest states are too close to rank with confidence."]}, "run_times": {"this_property": ["Our DFT code, r²SCAN single point with density of states (24 atoms, 80 k-points, 640-point k-mesh for the density of states, spin-polarised): 8.1 min on 16 vCPUs (Intel Xeon)."]}}